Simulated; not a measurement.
{"formula": "Mg(ClO4)2·2H2O", "space_group": "C2/m", "property": "orbital make-up of the electronic states", "method": {"name": "r²SCAN+rVV10, with Löwdin's projections of the states", "program": "our DFT code", "known_error": "In our tests on 61 crystals, our DFT code and VASP agreed within 0.05 eV on a centre and 1 point on a share nine times in ten, but another choice of orbitals often changes a share by 10 to 60% of itself, and typically moves a centre by 0.1 eV, or by 0.3 for an early metal's d and 0.7 for a metal's p."}, "notes": ["Our DFT code projects the states on free atoms' orbitals, made orthogonal by Löwdin's method, and our own script averages over energy, so counts and shares are approximate.", "A shell's centre is the mean energy of the middle 80% of its filled states, over all its element's atoms, and its marks are the means around their 10% and 90% points. Its count includes its share of the bonds, so a formally empty shell has one too.", "What a shell has below the lowest energy that is counted, as in the 2s bands of N, O and F, is left out, so its count can be short.", "Energies are from the valence-band top, and states are counted down to −12 eV. A shell may have gaps between its marks, so its centre is a mean and needn't be a level. Weight in a distant band can pull a mark far out, and the centre too.", "The shares of the highest filled and the lowest empty state are means over any states that are degenerate with them. Those within 0.3 eV can differ, since a flatter band nearby can outweigh that state.", "The remaining notes are on the crystal's structure and ground state.", "The gap in r²SCAN+rVV10 is typically 20 to 30% too narrow, by our tests."], "caution": "Some of these results are doubtful; see the notes after them.", "values": {"filled_shells": {"H 1s": {"electrons_per_atom": 0.3, "centre_eV": -6.56, "lower_mark_eV": -7.5, "upper_mark_eV": -4.0}, "Cl 3p": {"electrons_per_atom": 1.4, "centre_eV": -7.27, "lower_mark_eV": -7.8, "upper_mark_eV": -5.1}, "O 2p": {"electrons_per_atom": 4.8, "centre_eV": -2.88, "lower_mark_eV": -7.3, "upper_mark_eV": -0.3}}, "shares_within_0.3_eV_of_the_valence_band_top_percent": {"O 2p": 99, "the rest": 1}, "shares_within_0.3_eV_of_the_conduction_band_bottom_percent": {"H 1s": 23, "O 2p": 16, "the rest": 61}, "shares_of_the_highest_filled_state_percent": {"O 2p": 99}, "shares_of_the_lowest_empty_state_percent": {"H 1s": 23, "O 2p": 14, "the rest": 63}}, "structure": {"cell": {"a": 13.952, "b": 5.232, "c": 5.235, "beta": 108.27}, "sites": [["Mg", "2a", 0, 0, 0], ["H", "8j", 0.1539, 0.1484, 0.8249], ["Cl", "4i", 0.3754, 0, 0.6743], ["O", "4i", 0.1207, 0, 0.8675], ["O", "4i", 0.3244, 0, 0.8736], ["O", "4i", 0.3062, 0, 0.4061], ["O", "8j", 0.0598, 0.2756, 0.2922]], "relaxed_in": "r²SCAN+rVV10", "starting_structure": "a calculated one from the Materials Project"}, "ground_state": {"method": "r²SCAN+rVV10", "program": "our DFT code", "energy_above_hull_meV_per_atom": 47, "magnetic_order": "none"}, "notes_on_the_results": {"notes": ["The rest of the states lies in shells that aren't named, such as most elements' outer s, or in no orbital, as between the atoms. At the conduction-band bottom it is so large that the named shells are a poor description. Most metals' empty p shells aren't projected on, so their neighbours' counts and shares take in part of that weight."]}, "run_times": {"this_property": ["Our DFT code, r²SCAN+rVV10 single point with density of states (17 atoms, 5×5×5 k-mesh, 1,584-point k-mesh for the density of states): 31 s on 16 vCPUs (AMD EPYC)."]}}